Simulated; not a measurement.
{"formula": "Mg10FeO11", "space_group": "P-1", "property": "infrared spectrum", "method": {"name": "r²SCAN+U (U = 2.5 eV on Fe), from the harmonic vibrations at Γ and the Born charges, with those charges from Berry phases, and with the electronic permittivity in HSE06", "program": "dft", "known_error": "In our tests of r²SCAN on 200 measured infrared and Raman lines of 41 crystals, half of the frequencies were within 1.6% and nine in ten within 7%, soft ones worst, but no intensity was compared with a measurement; none of those tests was on a magnet."}, "notes": ["By symmetry, the optical modes are 30Ag, seen in Raman spectra alone; and 33Au, seen in infrared spectra alone.", "Only a few kinds of bond are examined in naming a mode's motion, so it may also stretch others.", "The lines are at their harmonic, transverse frequencies. Stability away from Γ wasn't calculated. Intensities are areas, averaged over directions and for a mole of the formula as it's written. A relative one has the largest as 100, and is null where symmetry forbids the line. Only the main shares of the kinetic energy are given.", "The remaining notes are on the crystal's structure and ground state.", "In our tests on oxides, the gap in r²SCAN with a U missed measured ones by 0.5 eV on average, and was about as often too wide as too narrow.", "r²SCAN+U can choose the wrong magnetic order, or give one to a crystal that really has none."], "caution": "Some of these results are doubtful; see the notes after them.", "structure": {"cell": {"a": 5.175, "b": 6.688, "c": 6.64, "alpha": 107.59, "beta": 104.72, "gamma": 97.42}, "sites": [["Mg", "2i", 0.0914, 0.8166, 0.3627], ["Mg", "2i", 0.1795, 0.6337, 0.7274], ["Mg", "2i", 0.2732, 0.4517, 0.0903], ["Mg", "2i", 0.3663, 0.2734, 0.4557], ["Mg", "2i", 0.4576, 0.0916, 0.8194], ["Fe", "1a", 0, 0, 0], ["O", "1f", 0.5, 0, 0.5], ["O", "2i", 0.0439, 0.9091, 0.6811], ["O", "2i", 0.1398, 0.7204, 0.0474], ["O", "2i", 0.2268, 0.544, 0.4089], ["O", "2i", 0.3167, 0.3613, 0.7717], ["O", "2i", 0.4219, 0.1867, 0.1406]], "relaxed_in": "r²SCAN+U (U = 2.5 eV on Fe)", "starting_structure": "a calculated one from the Alexandria database"}, "values": {"infrared_active_lines": 33, "strongest_line_cm-1": 405, "its_intensity_km_per_mol": 2843, "total_intensity_km_per_mol": 13212, "highest_polar_longitudinal_frequency_cm-1": 716, "lines": [{"frequency_cm-1": 204, "symmetry": "Au", "relative_intensity": 1, "raman_active": false, "kinetic_energy": "Fe 73%, Mg 20%"}, {"frequency_cm-1": 219, "symmetry": "Au", "relative_intensity": 0, "raman_active": false, "kinetic_energy": "Fe 74%, Mg 20%"}, {"frequency_cm-1": 224, "symmetry": "Au", "relative_intensity": 0, "raman_active": false, "kinetic_energy": "Fe 74%, Mg 20%"}, {"frequency_cm-1": 250, "symmetry": "Ag", "relative_intensity": null, "raman_active": true, "kinetic_energy": "Mg 85%, O 15%"}, {"frequency_cm-1": 263, "symmetry": "Au", "relative_intensity": 0, "raman_active": false, "kinetic_energy": "Mg 86%"}, {"frequency_cm-1": 268, "symmetry": "Ag", "relative_intensity": null, "raman_active": true, "kinetic_energy": "Mg 83%, O 17%"}, {"frequency_cm-1": 277, "symmetry": "Ag", "relative_intensity": null, "raman_active": true, "kinetic_energy": "Mg 85%"}, {"frequency_cm-1": 280, "symmetry": "Au", "relative_intensity": 0, "raman_active": false, "kinetic_energy": "Mg 89%"}, {"frequency_cm-1": 283, "symmetry": "Ag", "relative_intensity": null, "raman_active": true, "kinetic_energy": "Mg 95%"}, {"frequency_cm-1": 286, "symmetry": "Ag", "relative_intensity": null, "raman_active": true, "kinetic_energy": "Mg 97%"}, {"frequency_cm-1": 287, "symmetry": "Au", "relative_intensity": 0, "raman_active": false, "kinetic_energy": "Mg 89%"}, {"frequency_cm-1": 291, "symmetry": "Ag", "relative_intensity": null, "raman_active": true, "kinetic_energy": "Mg 85%"}, {"frequency_cm-1": 291, "symmetry": "Au", "relative_intensity": 0, "raman_active": false, "kinetic_energy": "Mg 88%"}, {"frequency_cm-1": 296, "symmetry": "Ag", "relative_intensity": null, "raman_active": true, "kinetic_energy": "Mg 92%"}, {"frequency_cm-1": 316, "symmetry": "Au", "relative_intensity": 1, "raman_active": false, "kinetic_energy": "Mg 90%"}, {"frequency_cm-1": 320, "symmetry": "Au", "relative_intensity": 1, "raman_active": false, "kinetic_energy": "Mg 87%"}, {"frequency_cm-1": 321, "symmetry": "Ag", "relative_intensity": null, "raman_active": true, "kinetic_energy": "Mg 94%"}, {"frequency_cm-1": 325, "symmetry": "Ag", "relative_intensity": null, "raman_active": true, "kinetic_energy": "Mg 88%"}, {"frequency_cm-1": 327, "symmetry": "Au", "relative_intensity": 0, "raman_active": false, "kinetic_energy": "Mg 91%"}, {"frequency_cm-1": 339, "symmetry": "Ag", "relative_intensity": null, "raman_active": true, "kinetic_energy": "Mg 97%"}, {"frequency_cm-1": 364, "symmetry": "Au", "relative_intensity": 17, "raman_active": false, "kinetic_energy": "O 83%, Mg 15%", "motion": "stretches Mg–O"}, {"frequency_cm-1": 375, "symmetry": "Ag", "relative_intensity": null, "raman_active": true, "kinetic_energy": "O 88%", "motion": "stretches Mg–O"}, {"frequency_cm-1": 377, "symmetry": "Au", "relative_intensity": 20, "raman_active": false, "kinetic_energy": "O 67%, Mg 31%", "motion": "stretches Mg–O"}, {"frequency_cm-1": 381, "symmetry": "Au", "relative_intensity": 90, "raman_active": false, "kinetic_energy": "O 67%, Mg 32%", "motion": "stretches Mg–O"}, {"frequency_cm-1": 385, "symmetry": "Au", "relative_intensity": 63, "raman_active": false, "kinetic_energy": "O 62%, Mg 35%", "motion": "stretches Mg–O"}, {"frequency_cm-1": 387, "symmetry": "Ag", "relative_intensity": null, "raman_active": true, "kinetic_energy": "O 93%", "motion": "stretches Mg–O"}, {"frequency_cm-1": 389, "symmetry": "Ag", "relative_intensity": null, "raman_active": true, "kinetic_energy": "O 88%", "motion": "stretches Mg–O"}, {"frequency_cm-1": 389, "symmetry": "Au", "relative_intensity": 62, "raman_active": false, "kinetic_energy": "O 60%, Mg 38%", "motion": "stretches Mg–O"}, {"frequency_cm-1": 392, "symmetry": "Au", "relative_intensity": 18, "raman_active": false, "kinetic_energy": "O 67%, Mg 31%"}, {"frequency_cm-1": 396, "symmetry": "Au", "relative_intensity": 54, "raman_active": false, "kinetic_energy": "O 50%, Mg 46%"}, {"frequency_cm-1": 401, "symmetry": "Ag", "relative_intensity": null, "raman_active": true, "kinetic_energy": "O 67%, Mg 33%"}, {"frequency_cm-1": 403, "symmetry": "Au", "relative_intensity": 6, "raman_active": false, "kinetic_energy": "O 66%, Mg 33%", "motion": "stretches Mg–O"}, {"frequency_cm-1": 405, "symmetry": "Au", "relative_intensity": 100, "raman_active": false, "kinetic_energy": "Mg 51%, O 48%", "motion": "stretches Mg–O"}, {"frequency_cm-1": 408, "symmetry": "Ag", "relative_intensity": null, "raman_active": true, "kinetic_energy": "Mg 65%, O 35%", "motion": "stretches Mg–O"}, {"frequency_cm-1": 409, "symmetry": "Au", "relative_intensity": 3, "raman_active": false, "kinetic_energy": "Mg 51%, O 47%", "motion": "stretches Mg–O"}, {"frequency_cm-1": 413, "symmetry": "Ag", "relative_intensity": null, "raman_active": true, "kinetic_energy": "Mg 55%, O 45%"}, {"frequency_cm-1": 415, "symmetry": "Ag", "relative_intensity": null, "raman_active": true, "kinetic_energy": "Mg 52%, O 48%", "motion": "stretches Mg–O"}, {"frequency_cm-1": 418, "symmetry": "Au", "relative_intensity": 5, "raman_active": false, "kinetic_energy": "O 77%, Mg 22%", "motion": "stretches Mg–O"}, {"frequency_cm-1": 420, "symmetry": "Au", "relative_intensity": 2, "raman_active": false, "kinetic_energy": "Mg 66%, O 33%"}, {"frequency_cm-1": 421, "symmetry": "Ag", "relative_intensity": null, "raman_active": true, "kinetic_energy": "O 72%, Mg 28%", "motion": "stretches Mg–O"}, {"frequency_cm-1": 429, "symmetry": "Ag", "relative_intensity": null, "raman_active": true, "kinetic_energy": "O 74%, Mg 26%", "motion": "stretches Mg–O"}, {"frequency_cm-1": 432, "symmetry": "Au", "relative_intensity": 0, "raman_active": false, "kinetic_energy": "O 68%, Mg 31%"}, {"frequency_cm-1": 432, "symmetry": "Ag", "relative_intensity": null, "raman_active": true, "kinetic_energy": "O 51%, Mg 49%", "motion": "stretches Mg–O"}, {"frequency_cm-1": 438, "symmetry": "Ag", "relative_intensity": null, "raman_active": true, "kinetic_energy": "Mg 50%, O 50%", "motion": "stretches Mg–O"}, {"frequency_cm-1": 439, "symmetry": "Au", "relative_intensity": 1, "raman_active": false, "kinetic_energy": "O 55%, Mg 44%", "motion": "stretches Mg–O"}, {"frequency_cm-1": 446, "symmetry": "Au", "relative_intensity": 5, "raman_active": false, "kinetic_energy": "O 69%, Mg 29%", "motion": "stretches Mg–O"}, {"frequency_cm-1": 448, "symmetry": "Ag", "relative_intensity": null, "raman_active": true, "kinetic_energy": "O 64%, Mg 36%", "motion": "stretches Mg–O"}, {"frequency_cm-1": 454, "symmetry": "Ag", "relative_intensity": null, "raman_active": true, "kinetic_energy": "O 58%, Mg 42%"}, {"frequency_cm-1": 458, "symmetry": "Au", "relative_intensity": 6, "raman_active": false, "kinetic_energy": "O 89%", "motion": "stretches Mg–O"}, {"frequency_cm-1": 462, "symmetry": "Au", "relative_intensity": 1, "raman_active": false, "kinetic_energy": "O 83%, Mg 16%", "motion": "stretches Mg–O"}, {"frequency_cm-1": 467, "symmetry": "Ag", "relative_intensity": null, "raman_active": true, "kinetic_energy": "O 88%", "motion": "stretches Mg–O"}, {"frequency_cm-1": 468, "symmetry": "Au", "relative_intensity": 2, "raman_active": false, "kinetic_energy": "O 74%, Mg 25%"}, {"frequency_cm-1": 476, "symmetry": "Ag", "relative_intensity": null, "raman_active": true, "kinetic_energy": "O 59%, Mg 41%"}, {"frequency_cm-1": 531, "symmetry": "Au", "relative_intensity": 1, "raman_active": false, "kinetic_energy": "O 94%"}, {"frequency_cm-1": 532, "symmetry": "Ag", "relative_intensity": null, "raman_active": true, "kinetic_energy": "O 95%"}, {"frequency_cm-1": 540, "symmetry": "Au", "relative_intensity": 0, "raman_active": false, "kinetic_energy": "O 98%", "motion": "stretches Mg–O"}, {"frequency_cm-1": 547, "symmetry": "Ag", "relative_intensity": null, "raman_active": true, "kinetic_energy": "O 95%"}, {"frequency_cm-1": 557, "symmetry": "Au", "relative_intensity": 0, "raman_active": false, "kinetic_energy": "O 89%"}, {"frequency_cm-1": 563, "symmetry": "Ag", "relative_intensity": null, "raman_active": true, "kinetic_energy": "O 80%, Mg 20%"}, {"frequency_cm-1": 580, "symmetry": "Au", "relative_intensity": 0, "raman_active": false, "kinetic_energy": "O 82%, Mg 17%"}, {"frequency_cm-1": 592, "symmetry": "Ag", "relative_intensity": null, "raman_active": true, "kinetic_energy": "O 78%, Mg 22%"}, {"frequency_cm-1": 596, "symmetry": "Au", "relative_intensity": 0, "raman_active": false, "kinetic_energy": "O 74%, Mg 25%", "motion": "stretches Mg–O"}, {"frequency_cm-1": 610, "symmetry": "Ag", "relative_intensity": null, "raman_active": true, "kinetic_energy": "O 73%, Mg 27%"}]}, "ground_state": {"method": "r²SCAN+U", "program": "dft", "energy_above_hull_meV_per_atom": 6, "magnetic_order": "ferromagnetic", "kind_of_order_is_decided_in_this_method": false}, "notes_on_the_results": {"notes": ["Those differ slightly, which adds to the error of any difference between the runs, and can by itself fail a check.", "The field's k-mesh was a little too coarse. So HSE06's response is corrected by half of the change that PBEsol+U shows from that mesh to a converged one, since HSE06's electronic permittivity changed by about that share in our tests. Uncorrected, the mean electronic permittivity is 3.10. In our tests HSE06's electronic permittivity was 5% below the measured one in MnO, and 7 to 25% below PBEsol+U's in four oxides.", "The second strongest line, at 381 cm⁻¹, is 90% as strong as the strongest, so a small error could make them change places.", "The Born charges, as means over directions and each element's atoms, are 2.00 for Mg, 2.05 for Fe and −2.01 for O.", "The remaining notes are on the crystal's structure and ground state.", "The lowest calculated mixture of competing phases rests on the fitted energy of Fe, with which that metal's compounds are usually off by 0.1 eV for each of its atoms, and seldom by over 0.3. Alloys and other metal-rich compounds of Fe are left out in r²SCAN+U, and one of them might lower the mixture.", "The magnetic order is undecided, since the lowest states are too close to rank with confidence."]}, "run_times": {"this_property": ["r²SCAN+U finite-difference Γ-point phonons with their ground state (22 atoms, 48 k-points, spin-polarised): 62 min on 16 vCPUs (Intel Xeon).", "r²SCAN+U single point with Berry-phase polarisation, 67 runs (22 atoms, 80 k-points, spin-polarised): 24 to 71 s each on 16 vCPUs, summing to 52 min.", "HSE06 single point (22 atoms, 12 k-points, spin-polarised): 3.1 min on 16 vCPUs (Intel Xeon).", "HSE06 DFPT permittivity and Born charges with their ground state (22 atoms, 12 k-points, spin-polarised): 12 min on 16 vCPUs (Intel Xeon).", "PBEsol+U single point, 4 runs (22 atoms, spin-polarised): from 21 s (48 k-points) to 24 s (36 k-points, light settings) on 4 vCPUs, summing to 89 s.", "PBEsol+U single point (22 atoms, 200 k-points, spin-polarised): 27 s on 16 vCPUs (Intel Xeon).", "PBEsol+U search for the lowest filling of the orbitals, 2 runs (22 atoms, 12 k-points, spin-polarised, light settings): 12 to 31 s each on 4 vCPUs.", "PBEsol+U single point with band energies, 2 runs (22 atoms, 200 k-points, spin-polarised): 35 s (bands at 21 k-points) and 45 s (bands at 150 k-points) on 16 vCPUs (Intel Xeon).", "PBEsol+U DFPT permittivity and Born charges with their ground state (22 atoms, 12 k-points, spin-polarised): 72 s on 16 vCPUs (Intel Xeon).", "PBEsol+U DFPT permittivity and Born charges with their ground state (22 atoms, 48 k-points, further k-points of its own for the field's response, spin-polarised): 3.6 min on 16 vCPUs (Intel Xeon).", "Together these used 36 vCPU-hours."]}}